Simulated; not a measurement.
{"formula": "MnPtGa", "space_group": "P6_3/mmc", "property": "Bader charges", "method": {"name": "r²SCAN, with Bader's analysis of the density", "program": "our DFT code", "known_error": "In our tests on over 100 crystals, our DFT code's and VASP's mean charges of an element differed by 0.01 e in the median, and by about 0.3 e at most, in perchlorates, where our DFT code's match a calculation with all the electrons."}, "notes": ["A Bader charge is not an oxidation state: in a salt it's usually smaller, and in an alloy it also counts how the atoms share the space.", "Our own script averages the atoms' charges, and gives any maximum of the density on a bond between two like atoms of a non-metal or metalloid to those atoms.", "Electrons between the atoms, as in an electride, count as an atom's unless the density has a maximum there.", "The values leave out spin–orbit coupling.", "The remaining notes are on the crystal's structure and ground state.", "r²SCAN can give a metal moments that are too large, or that the real one lacks, and can choose the wrong order.", "r²SCAN's large moments on Mn made several metals' volumes over 5% too large in our tests."], "values": {"mean_charges_e": {"Mn": 0.89, "Pt": -1.38, "Ga": 0.5}, "mean_basin_volumes_Å3": {"Mn": 11.2, "Pt": 21.7, "Ga": 12.3}}, "structure": {"cell": {"a": 4.323, "c": 5.589}, "sites": [["Mn", "2a", 0, 0, 0], ["Pt", "2c", "1/3", "2/3", 0.25], ["Ga", "2d", "1/3", "2/3", 0.75]], "relaxed_in": "r²SCAN", "starting_structure": "a measured one from the Crystallography Open Database"}, "ground_state": {"method": "r²SCAN", "program": "our DFT code", "energy_above_hull_meV_per_atom": 0, "magnetic_order": "ferromagnetic"}, "run_times": {"this_property": ["Our DFT code, r²SCAN single point with Bader charges (6 atoms, 1,296 k-points, spin-polarised): 59 s on 4 vCPUs (AMD EPYC)."]}}